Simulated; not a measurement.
{"formula": "LaFe2Al10", "space_group": "Cmcm", "property": "magnetic moments under pressure", "method": {"name": "r²SCAN, from cells of slightly less and more volume with the shape and atoms relaxed, at 0 K", "program": "dft", "known_error": "In our tests of r²SCAN on three strongly magnetic metals, the net moment's fall with pressure was within 12% of the measured one in two of them, but three times too small in YFe₂, and in 29 crystals whose d ln m/d ln V was 1 or more, another meta-GGA found no magnetic order in half, and typically differed by a factor of two in the rest."}, "notes": ["The remaining notes are on the crystal's structure and ground state.", "r²SCAN puts the magnetic metals Cr, Fe and Co too low in energy beside many of their compounds, so one that has been made can seem unstable, most of all where that element is among its competing phases.", "r²SCAN can give a metal moments that are too large, or that the real one lacks, and can choose the wrong order."], "caution": "Some of these results are doubtful; see the notes after them.", "structure": {"cell": {"a": 8.984, "b": 10.202, "c": 9.042}, "sites": [["La", "4c", 0, 0.1212, 0.25], ["Fe", "8d", 0.25, 0.25, 0], ["Al", "8e", 0.2303, 0, 0], ["Al", "8f", 0, 0.1658, 0.5995], ["Al", "8f", 0, 0.3779, 0.0531], ["Al", "8g", 0.1483, 0.6273, 0.25], ["Al", "8g", 0.231, 0.3608, 0.25]], "relaxed_in": "r²SCAN", "starting_structure": "a calculated one from the Materials Project"}, "values": {"log_moment_slope_with_log_volume": null, "hydrostatic_bulk_modulus_GPa": 84.6}, "ground_state": {"method": "r²SCAN", "program": "dft", "energy_above_hull_meV_per_atom": 8, "magnetic_order": "antiferromagnetic"}, "notes_on_the_results": {"notes": ["With 2% less and more volume (steps of 0.02 in ln V), and the shape and atoms relaxed, in the same magnetic order, the pressure changes by +1.70 and −1.69 GPa, which is a bulk modulus of 84.6 GPa. Each 1% of volume changes a by 0.33%, b by 0.30% and c by 0.37%.", "The integral of the spin density's size, which is 0.28 μB per atom, changes by −25.38% when squeezed and by +14.97% when stretched. Those make no single slope, as where the spin state changes. The squeezed side alone gives a d ln m/d ln V of 12.69 and the stretched side 7.49, and neither counts as a result.", "Its elastic constants didn't settle whether the structure is mechanically stable, and these results are for it with its symmetry kept."]}, "run_times": {"this_property": ["r²SCAN relaxation in a fixed cell, 7 runs (26 atoms, 240 k-points, spin-polarised): from 76 s (3 steps) to 2.7 min (4 steps) on 16 vCPUs (AMD EPYC), summing to 13 min."]}}